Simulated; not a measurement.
{"material": "amorphous Si₅₈Al₃₀Zr₁₂ oxide", "nominal_atomic_percent": {"Al": 10.53, "O": 64.91, "Si": 20.35, "Zr": 4.21}, "how_its_cells_were_made": "The learned potential PET-MAD-S 1.6 cooled 6 melts of about 98 atoms (starting temperature 4000 to 4400 K) at 88 to 98 K/ps, with its pressure corrected to DFT's, to 45% of their starting temperature, and then to 300 K in a few ps. VASP, in r²SCAN+rVV10 without spin, then relaxed each glass's atoms and volume at 0 K. Springs kept the hot anions from pairing. So fast a quench leaves more disorder than a real glass has, and the composition may really crystallise or unmix.", "cell": "Number 3 of 6. One cell's values scatter about the glass's.", "atoms_in_the_cell": {"Al": 10, "O": 63, "Si": 20, "Zr": 4}, "structure": {"method": "A learned potential's quench, last relaxed in r²SCAN+rVV10 by our DFT code.", "cubic_cell_side_angstrom": 11.166, "positions_angstrom": {"Al": [[6.7, 6.02, 0.03], [5.77, 10.72, 6.0], [1.26, 1.8, 5.93], [7.67, 4.51, 8.39], [6.34, 3.94, 6.05], [3.13, 4.51, 5.88], [9.35, 7.71, 2.33], [5.83, 6.41, 8.43], [6.9, 3.27, 3.47], [6.44, 0.56, 8.95]], "O": [[11.15, 10.0, 5.52], [8.57, 6.11, 3.03], [5.29, 2.97, 2.81], [7.1, 2.29, 4.88], [3.06, 9.09, 10.32], [3.53, 0.57, 10.81], [2.43, 7.0, 2.81], [1.83, 9.6, 7.42], [2.05, 0.28, 5.48], [7.03, 4.73, 4.54], [3.51, 4.67, 2.12], [8.51, 9.18, 9.71], [10.57, 1.75, 10.1], [9.01, 11.11, 4.57], [6.75, 7.28, 4.71], [10.83, 7.08, 1.75], [4.47, 8.08, 3.89], [5.11, 1.69, 9.11], [5.22, 9.08, 6.24], [1.5, 5.45, 0.83], [9.15, 5.61, 8.29], [9.11, 8.61, 3.77], [1.15, 10.8, 10.18], [7.56, 3.2, 7.17], [8.94, 6.31, 5.69], [9.54, 1.57, 7.78], [7.02, 7.75, 8.3], [0.29, 11.14, 3.17], [2.68, 1.3, 2.88], [10.56, 5.74, 10.53], [2.69, 4.43, 7.54], [2.18, 8.7, 4.92], [0.39, 4.18, 8.75], [1.89, 7.03, 9.49], [10.74, 1.53, 5.29], [7.84, 1.25, 9.72], [9.01, 3.61, 9.48], [2.68, 2.87, 9.67], [4.68, 3.67, 5.54], [4.78, 0.64, 5.16], [8.09, 3.48, 2.3], [10.86, 8.58, 10.53], [6.08, 10.08, 9.42], [6.88, 0.39, 7.1], [8.7, 8.67, 1.09], [2.26, 3.05, 5.13], [1.33, 2.1, 7.59], [3.09, 6.13, 5.2], [6.4, 5.36, 7.14], [8.42, 9.2, 6.27], [6.46, 7.72, 10.82], [0.78, 1.27, 1.03], [8.29, 5.68, 0.6], [6.59, 5.25, 9.6], [4.54, 2.9, 0.28], [5.85, 5.05, 1.2], [10.36, 4.54, 1.68], [6.7, 9.84, 4.44], [2.18, 10.31, 1.41], [3.64, 6.8, 0.42], [9.92, 10.8, 0.23], [10.71, 7.95, 7.76], [4.41, 7.1, 9.02]], "Si": [[9.5, 9.27, 11.02], [9.19, 1.95, 9.3], [3.32, 7.44, 10.12], [1.52, 0.43, 2.2], [7.87, 6.14, 4.54], [10.7, 0.06, 4.58], [11.11, 5.77, 0.89], [0.0, 0.56, 10.97], [8.35, 9.58, 4.73], [3.97, 2.03, 10.19], [2.58, 10.48, 11.0], [4.79, 3.9, 1.5], [2.99, 7.44, 4.28], [10.21, 4.82, 9.29], [6.92, 8.74, 9.66], [2.78, 6.03, 1.58], [5.7, 8.47, 4.83], [1.61, 9.9, 5.87], [8.78, 4.83, 1.84], [1.81, 3.4, 8.39]], "Zr": [[8.92, 7.54, 7.3], [8.4, 1.51, 6.22], [0.92, 8.65, 8.97], [3.88, 2.05, 4.27]]}}, "density": {"method": "The volume that VASP's r²SCAN+rVV10 gave after the learned potential's quench.", "known_error": "It was 4% from the measured density (root mean square) in 45 oxide glasses and dense films.", "g_per_cm3": 2.63}, "thermal_conductivity": {"method": "Calculated by the harmonic theory of Allen and Feldman, in r²SCAN+rVV10 without spin, by our plane-wave PAW DFT code. That relaxed the cell's atoms again at its volume, to 0.003 eV/Å, and found its force constants by perturbation theory, at 500 eV and Γ. They were interpolated to 4×4×4 wavevectors, with the long-ranged forces of the Born charges. A mode's diffusivity sums its couplings to the others by the heat flux, and we gave that sum's delta function a Gaussian's standard deviation of 1.5 meV, which is four spacings of the lower half of the modes. The modes have Bose–Einstein statistics, and the structure is frozen at every temperature. Anharmonicity, the long free paths of sound waves, any electrons' heat and a film's interfaces are left out.", "known_error": "It usually reads low, and it failed its check on films. For about 55 bulk oxide glasses at room temperature, it gave a median 0.8 of the measured value, and 0.65 to 1.1 for eight in ten. About a quarter of those were measured as diffusivities, which we multiplied by our own heat capacities. For 19 oxide and nitride films the median was 0.8 too, but that range was 0.5 to 1.6, and it predicted the changes between one laboratory's films no better than assuming none. In–Zn and In–Ga–Zn oxides read 0.45 to 0.75, and no oxide of Hf or Zr could be checked. Other temperatures are nearly unchecked, and the cold values can be much lower still, as Si₃N₄'s was at 100 K.", "at_300_k_w_per_m_k": 0.801, "along_x_y_and_z_at_300_k_w_per_m_k": [0.85, 0.767, 0.787], "by_temperature_w_per_m_k": {"100 K": 0.395, "150 K": 0.552, "200 K": 0.662, "250 K": 0.741, "300 K": 0.801, "400 K": 0.884, "500 K": 0.935, "600 K": 0.968}}, "dielectric_response": {"method": "Perturbation theory in r²SCAN+rVV10 by our DFT code, on a shifted 2×2×2 mesh, with the ions' part from the harmonic modes at Γ. One soft mode can dominate that part in a cell.", "known_error": "These weren't themselves checked against measurements. In 356 oxide cells both constants were a median 2% above those of a method in VASP, whose static constant erred by about 25% against measured oxides. That one was 1.6 to 1.8 times too high for five of nine films with much La or Zr, and only 0.4 to 0.6 of the four highest measured constants, those of Nb₂O₅, SrTa₂O₆, LaLuO₃ and a bismuth borate.", "electronic_dielectric_constant": 2.44, "static_dielectric_constant": 5.65, "mean_born_charges_e": {"Al": 2.67, "O": -1.73, "Si": 3.25, "Zr": 4.36}}, "run_times": ["r²SCAN+rVV10 relaxation, perturbation theory with a field and Allen–Feldman sums in our DFT code (97 atoms): 443 s on 16 vCPUs (AMD EPYC)."]}